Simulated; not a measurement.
{"property": "formation energy and charge levels of a defect in a 2D semiconductor or insulator", "host": "monolayer MoSSe (Janus 2H)", "formula": "MoSSe", "defect": "an adatom of Cl on the S face", "symbol": "Cl_ad", "series": ["Adatoms on the S face, in monolayer MoSSe, with what is put in changing", "Monolayers with Cl as an adatom, with the host changing"], "method": "Plane-wave PAW DFT in our DFT code, on a free-standing monolayer that repeats only in its plane, with no symmetry and no vibrations. r²SCAN+rVV10 made 78 rough relaxations in a cell of 48 sites at one k-point, from different sites, remade bonds, random moves and net spins, and from the lowest neutral shapes among 120 relaxations in the learned potential PET-MAD and in another. r²SCAN+rVV10 relaxed the lowest few at each charge in the main cell of 108 sites at Γ, and HSE06, which has no dispersion here, relaxed the lowest few of those, and each charge's shape at the next. r²SCAN+rVV10 also tried HSE06's lowest. rev-vdW-DF2 relaxed only r²SCAN+rVV10's lowest, or failing that HSE06's. Each of these three functionals has its own lattice, which is held. Forces were brought under 0.025 eV/Å. The charges from −2 to +2 were tried. The screened hybrid is a single point on HSE06's structure. It is r²SCAN with a share of exact exchange that follows the sheet's calculated screening, from 6% at short range to 100% at long range. Spin–orbit coupling is only in the values that name it, which are single points with any moment along the normal. Each listed charge's lowest state in the main cell was tested by our DFT code's search for lower electronic states. A charged cell is corrected to a lone defect by our own form of the dielectric-slab correction (after Komsa and others, Phys. Rev. X 4, 031044), with r²SCAN+rVV10's static polarisabilities and the far atoms' potentials.", "lab_check_and_known_error": "This kind missed its lab check for levels, sites and ionisation energies, and passed it for the type of doping. The levels were measured by tunnelling in Mo and W dichalcogenides on substrates, while these sheets are free, and are themselves uncertain by 0.1 to 0.35 eV. With spin–orbit shifts added, HSE06's one-electron levels missed 21 measured depths by 0.30 eV on average (14% of the gap, against a mark of 10%), mostly by being shallower, and ordered 87% of clearly different pairs rightly. Its charge transition levels missed 12 by 0.29 eV (15%), the screened hybrid's by 0.27 (14%), and both ordered only 55% rightly. HSE06 had the measured type of doping in 24 of 26 cases, and the site, shape or spin in 10 of 14, some of them measured on thicker crystals, and two hosts' ionisation energies missed by 3% on average. Before doubtful measurements were set aside those were 25 of 29, 10 of 15 and, for three hosts, 6%. No formation energy was checked against a measurement. In r²SCAN+rVV10, and mostly in Mo and W dichalcogenides, a cell about twice as large moved formation energies and levels by 0.02 eV on average (under 1% of the mean energy or gap), though a shallow carrier's can move by 0.2. In that functional VASP repeated 49 formation energies to 0.02 eV on average (0.7% of their mean size), and 99 levels to under 0.01 eV (0.3% of the gap). In 59 cases from across this kind, a search with three times the starts found an HSE06 state that was over 0.1 eV lower (4% of a typical gap) at 10 of 195 charges, by up to 0.85 eV, though at none in a Mo or W dichalcogenide.", "definitions": "A defect counts as named while its guests stay near their sites and no other atom leaves its own by most of a bond. Other defects of the same atoms, such as swaps, weren't searched in full. Charge transition levels are thermodynamic, between the lowest shapes and spins found at each charge, and include the weakly screened energy of charging a sheet in vacuum. Of the band gaps, only the screened hybrid's and G₀W₀'s have that energy too, so a level just beyond another method's edge (a negative depth) can be inside a free sheet's gap. The screened hybrid's depths can be a few tenths of an eV too large, as its gap is mostly wider than G₀W₀'s and lacks spin–orbit coupling. A substrate or a dielectric would narrow the gap, and make donors and acceptors shallower. A carrier spreads over the cell if its mean weight on the outer half of the atoms is over 60% of that on all. A charge that is only such a carrier isn't counted, and a method that doesn't hold a charge has no value for its levels. A defect that is positive at mid-gap acts as a donor, and one that is negative as an acceptor, while a neutral one may still be a deep trap. There two charges are given where a level lies within 0.1 eV, and a neutral defect's spread carrier counts as given up. The screening length is 2π times the in-plane polarisability. One-electron levels are Kohn–Sham eigenvalues above that method's valence band, aligned by the far atoms with no charge correction. They're among the ten bands on either side of the last filled one, less those that spread over the cell. Without spin or spin–orbit coupling each holds two electrons. HSE06's solid reservoirs have r²SCAN+rVV10's cells, which are scaled to its own minimum unless they hold layers, chains or molecules. In a limit that is rich in one of the host's elements, the monolayer sets the other's, and no further compound is considered. A method in which the monolayer is unstable against its elements has no such limits. Heights count from the bent sheet, and nearest atoms are in Å from the defect's middle, with z along the normal. Moments are Hirshfeld's. A small v is a vacancy.", "notes": ["At the charge +2, r²SCAN+rVV10 didn't hold a further hole at the defect.", "At the charge -2, r²SCAN+rVV10 didn't hold a further electron at the defect."], "host_values": {"vacuum": "Energies count from the mean of the two faces' vacuum levels. In HSE06 that of the S face, at positive z, lies 0.78 eV above the Se face's.", "lattice_constants_Å": {"HSE06": [3.215], "r²SCAN+rVV10": [3.237], "rev-vdW-DF2": [3.236]}, "bonds_in_HSE06_Å": {"Mo–S": [2.4], "Mo–Se": [2.5]}, "band_gap_eV": {"HSE06": 2.1, "screened hybrid": 2.59, "r²SCAN+rVV10": 1.67, "rev-vdW-DF2": 1.61, "r²SCAN+rVV10 with spin–orbit coupling": 1.6, "G₀W₀ from r²SCAN, on HSE06's structure": 2.33}, "valence_band_from_the_vacuum_eV": {"HSE06": -6.07, "screened hybrid": -6.33, "r²SCAN+rVV10": -5.88, "rev-vdW-DF2": -5.86, "r²SCAN+rVV10 with spin–orbit coupling": -5.82}, "static_screening_length_in_r²SCAN+rVV10_Å": 46.3, "formation_energy_eV_per_formula_unit": {"HSE06": -2.58, "r²SCAN+rVV10": -2.38, "rev-vdW-DF2": -2.23}}, "formation_energy_when_neutral_eV": {"from Cl₂ gas": {"HSE06": 0.73, "r²SCAN+rVV10": 0.42, "rev-vdW-DF2": 0.39}}, "energy_released_as_the_free_neutral_atom_joins_the_sheet_eV": {"HSE06": 0.57, "r²SCAN+rVV10": 0.89, "rev-vdW-DF2": 1.03}, "charge_with_the_Fermi_level_at_mid_gap": {"HSE06": "0", "screened hybrid": "0", "r²SCAN+rVV10": "0", "rev-vdW-DF2": "0"}, "charges_stable_within_the_gap": {"HSE06": [1, 0, -1], "screened hybrid": [1, 0, -1]}, "charge_transition_levels": [{"transition": "(+1/0)", "from_the_vacuum_eV": {"HSE06": -5.37, "screened hybrid": -5.46, "r²SCAN+rVV10": -5.45, "rev-vdW-DF2": -5.53, "r²SCAN+rVV10 with spin–orbit coupling": -5.45}, "above_the_valence_band_eV": {"HSE06": 0.69, "screened hybrid": 0.88, "r²SCAN+rVV10": 0.43, "rev-vdW-DF2": 0.34, "r²SCAN+rVV10 with spin–orbit coupling": 0.36}, "below_the_conduction_band_eV": {"HSE06": 1.41, "screened hybrid": 1.72, "r²SCAN+rVV10": 1.24, "rev-vdW-DF2": 1.28, "r²SCAN+rVV10 with spin–orbit coupling": 1.23}}, {"transition": "(0/-1)", "from_the_vacuum_eV": {"HSE06": -4.52, "screened hybrid": -4.59, "r²SCAN+rVV10": -4.64, "rev-vdW-DF2": -4.76, "r²SCAN+rVV10 with spin–orbit coupling": -4.63}, "above_the_valence_band_eV": {"HSE06": 1.55, "screened hybrid": 1.74, "r²SCAN+rVV10": 1.24, "rev-vdW-DF2": 1.1, "r²SCAN+rVV10 with spin–orbit coupling": 1.18}, "below_the_conduction_band_eV": {"HSE06": 0.56, "screened hybrid": 0.85, "r²SCAN+rVV10": 0.42, "rev-vdW-DF2": 0.51, "r²SCAN+rVV10 with spin–orbit coupling": 0.42}}], "agreement_of_the_methods": "HSE06, r²SCAN+rVV10 and rev-vdW-DF2 agree on the sign of the formation energy from the elements, and span 0.34 eV, or 47% of the largest. HSE06, screened hybrid, r²SCAN+rVV10 and rev-vdW-DF2 agree on its charge at mid-gap. From the vacuum, the 4 functionals' (+1/0) levels span 0.16 eV, or 8% of HSE06's gap. From the vacuum, the 4 functionals' (0/-1) levels span 0.24 eV, or 11% of HSE06's gap.", "states": [{"charge": 1, "method": "HSE06", "net_spin_μB": 0, "structure": "One Cl lies 1.90 Å beyond the sheet's outer plane of atoms, in line with a site of S along the normal, with 1 S at 2.01 Å.", "Bader_charges_e": ["Cl -0.15"], "one_electron_levels_in_the_gap_eV": {"HSE06": ["1.71: empty, 36% on Mo, 31% on S, 20% on Cl, 13% on Se"], "r²SCAN+rVV10 with spin–orbit coupling": ["1.10 (×2): empty"]}, "charge_correction_eV": 0.78, "nearest_atoms": ["Cl 0.00 0.00 3.51", "S 0.00 0.00 1.50", "S -1.62 2.81 1.62", "S 1.62 2.81 1.62", "S 3.25 0.00 1.62", "S -3.25 0.00 1.62", "S 1.63 -2.82 1.62", "S -1.63 -2.82 1.62"]}, {"charge": 0, "method": "HSE06", "net_spin_μB": 1, "structure": "One Cl lies 2.40 Å beyond the sheet's outer plane of atoms, in line with a site of S along the normal, with 1 S at 2.43 Å.", "largest_moments_μB": ["Cl 0.52", "S 0.20"], "Bader_charges_e": ["Cl -0.31"], "one_electron_levels_in_the_gap_eV": {"HSE06": ["0.26: up, filled, 37% on Mo, 35% on S, 22% on Cl, 6% on Se", "1.62: down, empty, 38% on Cl, 28% on Mo, 26% on S, 9% on Se"], "r²SCAN+rVV10 with spin–orbit coupling": ["0.36: filled", "1.10: empty"]}, "nearest_atoms": ["Cl 0.00 0.00 4.00", "S -0.01 -0.01 1.57", "S 1.60 2.78 1.61", "S 3.22 -0.01 1.60", "S -1.62 2.78 1.61", "S 1.60 -2.80 1.61", "S -3.23 -0.01 1.61", "S -1.62 -2.80 1.61"]}, {"charge": -1, "method": "HSE06", "net_spin_μB": 0, "structure": "One Cl lies 2.41 Å beyond the sheet's outer plane of atoms, in a hollow, with 3 S at 3.02 Å. No covalent bond's length joins the Cl to the sheet.", "Bader_charges_e": ["Cl -0.69"], "one_electron_levels_in_the_gap_eV": {"HSE06": ["0.65 (×2): filled, 85% on Cl, 8% on S, 6% on Mo", "0.79: filled, 63% on Cl, 17% on Mo, 16% on S"], "r²SCAN+rVV10 with spin–orbit coupling": ["0.59 (×2): filled", "0.69 (×4): filled"]}, "charge_correction_eV": 0.98, "nearest_atoms": ["Cl 0.00 0.00 4.01", "S 1.60 0.92 1.61", "S -1.60 0.92 1.61", "S 0.00 -1.85 1.61", "Mo 0.00 1.84 0.09", "Mo 1.60 -0.93 0.09", "Mo -1.60 -0.93 0.09", "S 0.00 3.70 1.60", "S 3.21 -1.86 1.60", "S -3.21 -1.86 1.60"]}], "run_times": ["r²SCAN+rVV10 single point in our DFT code (48 atoms): 18 s on 4 vCPUs (AMD EPYC).", "r²SCAN+rVV10 rough relaxations of the search, up to eight in turn, in our DFT code, 18 runs (49 atoms): 103 to 11,293 s each on 4 vCPUs (AMD EPYC, AMD EPYC 9755, Intel Xeon).", "relaxations with a learned potential, and not DFT (49 atoms): 11 s on one shared H100.", "relaxations with the learned potential PET-MAD, and not DFT (49 atoms): 98 s on 16 vCPUs (AMD EPYC).", "r²SCAN+rVV10 single point in our DFT code, 5 runs (108 to 109 atoms): 27 to 153 s each on 16 vCPUs (AMD EPYC, Intel Xeon).", "r²SCAN+rVV10 relaxation in our DFT code, 9 runs (109 atoms): 50 to 3,051 s each on 16 vCPUs (AMD EPYC, AMD EPYC 9755, Intel Xeon).", "HSE06 single point in our DFT code (108 atoms): 18 s on one H200.", "HSE06 relaxation in our DFT code, 8 runs (109 atoms): 12 to 34 s each on one H100.", "HSE06 search for a lower electronic state in our DFT code, 3 runs (109 atoms): 32 to 46 s each on one H100.", "r²SCAN+rVV10 search for a lower electronic state in our DFT code, 3 runs (109 atoms): 174 to 672 s each on 16 vCPUs (AMD EPYC, Intel Xeon).", "screened hybrid single point in our DFT code (108 atoms): 24 s on one H200.", "screened hybrid single point with a search for a lower electronic state in our DFT code, 3 runs (109 atoms): 36 to 75 s each on one H100.", "rev-vdW-DF2 single point in our DFT code (108 atoms): 30 s on 16 vCPUs (AMD EPYC).", "rev-vdW-DF2 relaxation with a search for a lower electronic state in our DFT code, 3 runs (109 atoms): 53 to 170 s each on 16 vCPUs (AMD EPYC, Intel Xeon).", "r²SCAN+rVV10 spin–orbit single point in our DFT code (108 atoms): 14 s on one H200.", "r²SCAN+rVV10 spin–orbit single point with a search for a lower electronic state in our DFT code, 3 runs (109 atoms): 19 to 29 s each on one H100."]}